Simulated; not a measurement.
{"step": "MoO(PhEt)* → MoO* + PhEt*", "abbreviations": {"PhEt": "ethylbenzene, C8H10"}, "face": "Mo(110)", "about": "Part of a network of reactions for the thermal atomic layer deposition of Mo on itself. The slab was cut from the crystal at rev-vdW-DF2's lattice (a = 3.149 Å), and is 6.7 Å thick, with its lowest 50% of atoms held. In rev-vdW-DF2's tests of this slab with Cl, CO and an adatom, a finer k-mesh than the energies' moved an energy of adsorption by up to 0.03 eV (1.5%), a wider cell (where the site was the same) by 0.02 eV (0.8%), and more held layers by 0.02 eV (0.9%), where the percentages are of those energies' mean size. ", "method": "Plane-wave PAW DFT in our DFT code. rev-vdW-DF2 made the structures and vibrations, from starts that learned potentials proposed, and r²SCAN+rVV10, optB88-vdW and RPBE are single points on those structures. optB88-vdW is close kin to rev-vdW-DF2, so their agreement shows little, and RPBE has no dispersion, so it binds large fragments too weakly. A star marks what is adsorbed. Each fragment is alone in its cell on a clean face, where a film that grows is crowded and rough. Energies are electronic, with no zero-point energy unless they say so. The slab is Mo100, with its lowest 50 atoms held, in a cell of 1.75 nm² by 25 Å, with a dipole correction. Its k-mesh is 2×2 shifted for structures and 3×3 for energies, which are extrapolated from a Gaussian smearing of 0.2 eV. Each energy had a search for lower electronic states. rev-vdW-DF2's also tested for a magnet, and the other methods have spin only where it found one. Wavenumbers are with the slab held still, so by the reduced mass the stretch of a bond to one of its atoms is too low, by up to about half where that atom is much the lighter. Reactants and products are each at their lowest found, and apart, from runs that aren't among those timed here. Atoms count as bonded within 1.22 times the sum of their covalent radii plus 0.1 Å, and hollows of different stacking aren't told apart.", "search": "The learned potential PET-MAD began 32 scans, and refined the lowest, which it also tried at 24 other places. Another learned potential climbed from 32 copies of the lowest tops. DFT tried 3 of the lowest paths, and a lower one may exist. Moves between sites and conformers are taken to be faster than the step. One calculator jumped between all these structures, which is the likely cause of any warning on its trajectory's energy.", "known_errors": ["Against 15 barriers of small molecules on Ru, Rh, Ir and NiAl, derived from measurements (three are those of functionals that match molecular beams, one of them RPBE), the mean absolute error was 0.41 eV (46% of the mean size) in rev-vdW-DF2, 0.50 (55%) in r²SCAN+rVV10, 0.35 (39%) in optB88-vdW and 0.16 (18%) in RPBE. On average rev-vdW-DF2 put the 7 from the gas 0.56 eV (77%) too low, the 5 splittings on the surface 0.29 eV (31%) too low and the 3 recombinations 0.28 eV (22%) too high. In rev-vdW-DF2, 29 differences between them of over 0.2 eV (0.87 on average) were 58% off, and 86% had the right sign. So rev-vdW-DF2 missed our pass mark (0.2 eV and 25%, with differences under 50% off and 85% right in sign). RPBE met it. Trends between faces are barely tested. No measured case had a halogen, a precursor or a large ligand, or was on Mo or a silicide.", "In all 26 whole reactions that were checked against tabulated enthalpies (of metal halides, carbonyls and RuO₄), all four methods put the way from the gaseous precursor to the film too far uphill, by a mean 1.6 to 1.9 eV a molecule (47% to 57% of the mean size). Their spread doesn't show this error, and how it's shared among the steps is unknown.", "A random 162 steps were searched again on PET-MAD alone, about three times as hard and from another seed. In rev-vdW-DF2 its top was over 0.1 eV lower (about 14% of a typical barrier) in 24, and that much higher in 11. Only 10 of the lower ones were converged saddles that lead to the products, and those were at most 0.5 eV lower.", "As a test of the program alone, VASP made r²SCAN+rVV10 single points on the same structures for 1099 steps of smaller fragments without spin. Its barriers differed from our DFT code's by a mean 0.004 eV (0.6% of their mean size), and by at most 0.03."], "outcome": "The top is a saddle that was converged on DFT's forces, with a negative curvature along its mode. DFT relaxations from its two sides gave the structures before and after it. Those could stop at 0.05 eV/Å, so either may be a shelf and no true minimum. The Mo–C distance is already 2.88 Å in the minimum before this saddle, which is past what counts as a bond. DFT also followed that first stretch, and its top lies 0.01 eV lower in rev-vdW-DF2.", "top_above_the_reactants_eV": {"rev-vdW-DF2": 0.66, "r²SCAN+rVV10": 0.71, "optB88-vdW": 0.6, "RPBE": 0.68, "range": "0.11 eV, 17% of their mean size (0.11 eV without RPBE)"}, "reaction_energy_eV": {"rev-vdW-DF2": 0.33, "r²SCAN+rVV10": 0.3, "optB88-vdW": 0.25, "RPBE": 0.15, "range": "0.18 eV, 70% of their mean size (0.08 eV without RPBE)", "signs": "agree"}, "rates": {"about": "By transition-state theory, at kT/h over the highest in free energy of the top and the two sides, with no tunnelling, diffusion or count of equivalent paths. Where two fragments meet, a constant is per site, and is to be multiplied by both coverages. The adsorbate's atoms vibrate harmonically on a rigid slab, with imaginary modes and those under 50 cm⁻¹ raised to that, which understates the entropy of what is loosely bound.", "°C": [200, 300, 400], "forward": {"rev-vdW-DF2_zero_point_change_to_the_top_eV": -0.01, "rev-vdW-DF2_prefactor_over_the_top_at_300_°C_per_s": "3.6e+12", "log10_rate_constant_per_s": {"rev-vdW-DF2": [5.7, 6.9, 7.8], "r²SCAN+rVV10": [5.1, 6.5, 7.4], "optB88-vdW": [6.3, 7.4, 8.2], "RPBE": [5.4, 6.7, 7.6], "range": [1.2, 0.9, 0.8], "range_without_RPBE": [1.2, 0.9, 0.8]}}, "backward": {"rev-vdW-DF2_zero_point_change_to_the_top_eV": -0.03, "rev-vdW-DF2_prefactor_over_the_top_at_300_°C_per_s": "9.3e+11", "log10_rate_constant_per_s": {"rev-vdW-DF2": [8.9, 9.4, 9.8], "r²SCAN+rVV10": [8.0, 8.7, 9.2], "optB88-vdW": [8.6, 9.2, 9.6], "RPBE": [6.7, 7.6, 8.2], "range": [2.2, 1.8, 1.6], "range_without_RPBE": [0.9, 0.7, 0.6]}}}, "in_rev-vdW-DF2": {"apart": {"MoO(PhEt)*": "Mo to 4 Mo; C to 1 Mo (×3); C to 3 Mo; C to 2 Mo (×2); O to 3 Mo", "MoO*": "Mo to 4 Mo; O to 3 Mo", "PhEt*": "C to 1 Mo (×3); C to 3 Mo; C to 2 Mo (×2)"}, "along_the_path": {"before": {"eV_against_the_top_on_the_structures_mesh": -0.02, "parting_Mo1–C18_Å": 2.88, "bonded": "Mo to 5 Mo; H to 1 Mo; C to 1 Mo (×4); C to 2 Mo (×2); O to 2 Mo"}, "top": {"eV_against_the_top_on_the_structures_mesh": 0.0, "parting_Mo1–C18_Å": 3.3, "bonded": "Mo to 4 Mo; H to 1 Mo; C to 1 Mo (×4); C to 2 Mo; C to 3 Mo; O to 2 Mo"}, "after": {"eV_against_the_top_on_the_structures_mesh": -0.23, "parting_Mo1–C18_Å": 4.15, "bonded": "Mo to 4 Mo; H to 1 Mo; C to 1 Mo (×4); C to 2 Mo; C to 3 Mo; O to 3 Mo"}}, "at_the_top": {"bonds_to_the_slab_Å": {"Mo1–Mo(s)": [2.32, 2.56, 2.82, 3.25], "H7–Mo(s)": [2.09], "C9–Mo(s)": [2.64], "C10–Mo(s)": [2.22], "C12–Mo(s)": [2.54, 2.65], "C14–Mo(s)": [2.22], "C16–Mo(s)": [2.49, 2.5, 2.68], "C18–Mo(s)": [2.2], "O20–Mo(s)": [2.08, 2.1]}, "own_bonds_Å": {"C2–C6": 1.52, "C6–C9": 1.52, "C9–C10": 1.45, "C10–C12": 1.45, "C12–C14": 1.43, "C14–C16": 1.47, "C9–C18": 1.44, "C16–C18": 1.47, "Mo1–O20": 1.96}, "bader_charge_e": -1.65, "bader_charges_e": {"Mo1": 0.41, "C2": 0.03, "C6": 0.04, "C9": -0.11, "C10": -0.2, "C12": -0.17, "C14": -0.18, "C16": -0.27, "C18": -0.2, "O20": -1.08}, "work_function_eV": {"clean": 4.84, "with_it": 4.09}, "d_band_centre_of_the_bonded_atoms_when_clean_eV": -0.2, "largest_move_of_a_slab_atom_Å": 0.17, "wavenumbers_cm-1": "23 55 73 112 119 131 173 217 227 245 266 275 288 358 398 415 461 491 500 511 540 592 654 673 692 709 738 835 856 892 942 955 979 1036 1043 1045 1103 1110 1183 1207 1256 1278 1315 1335 1360 1374 1384 1419 1435 1447 2508 2809 2825 2904 2914 2984 3018 3022 3068 3084", "structure_Å": "Mo1 0.00 0.00 1.84; C2 -5.30 1.42 3.58; H3 -6.16 1.47 2.89; H4 -5.09 2.45 3.91; H5 -5.58 0.82 4.46; C6 -4.06 0.84 2.90; H7 -3.72 1.61 2.13; H8 -3.20 0.87 3.59; C9 -4.17 -0.58 2.37; C10 -5.46 -1.24 2.35; H11 -6.32 -0.73 2.78; C12 -5.53 -2.69 2.27; H13 -6.46 -3.15 2.62; C14 -4.34 -3.49 2.26; H15 -4.33 -4.47 2.74; C16 -3.07 -2.80 1.98; H17 -2.17 -3.39 2.25; C18 -2.97 -1.37 2.30; H19 -2.10 -1.02 2.89; O20 1.94 0.18 1.69; Mo(s) -0.23 -1.28 -0.08; Mo(s) -1.08 1.47 0.05; Mo(s) 2.56 -1.11 0.17; Mo(s) 1.63 1.49 0.07; Mo(s) -3.82 1.44 0.06; Mo(s) -2.93 -1.15 0.11; Mo(s) -5.67 -1.13 0.14; Mo(s) -4.73 -3.70 0.08; Mo(s) -1.94 -3.75 -0.02"}}, "notes": ["Whatever has over nine atoms other than H is in a wider cell than the rest. Each energy is taken against its own cell's clean slab."], "doubts": ["Some of these results are doubtful; see the notes after them."], "notes_on_the_results": {"doubts": ["MoO(PhEt)* has a ring that lies on the slab, and holds its Mo by only one carbon, so it's well on the way to splitting.", "On a rigid slab the saddle has no imaginary mode, so its lowest one is left out of the rates."]}, "run_times": ["a search for a fragment's poses with the learned potential PET-MAD (120 atoms): 990 s on 16 vCPUs (AMD EPYC).", "a search for a step's saddles with the learned potential PET-MAD (120 atoms): 3,121 s on 16 vCPUs (AMD EPYC).", "rev-vdW-DF2 search for a saddle and its ends in our DFT code, with the learned potential PET-MAD choosing the steps, 3 runs (120 atoms): 863 to 2,475 s each on 16 vCPUs (AMD EPYC).", "rev-vdW-DF2 relaxation of a slab in our DFT code (100 atoms): 112 s on 16 vCPUs (AMD EPYC).", "rev-vdW-DF2 single point on a slab in our DFT code, with a search for lower electronic states, 3 runs (100 to 120 atoms): 64 to 821 s each on 16 vCPUs (AMD EPYC).", "r²SCAN+rVV10 single point on a slab in our DFT code, with a search for lower electronic states, 2 runs (100 to 120 atoms): 253 to 414 s each on 16 vCPUs (AMD EPYC).", "optB88-vdW single point on a slab in our DFT code, with a search for lower electronic states, 2 runs (100 to 120 atoms): 78 to 155 s each on 16 vCPUs (AMD EPYC).", "RPBE single point on a slab in our DFT code, with a search for lower electronic states, 2 runs (100 to 120 atoms): 63 to 130 s each on 16 vCPUs (AMD EPYC).", "searches for saddles and their ends with a learned potential, and not DFT (120 atoms): 54 s on one shared H100.", "rev-vdW-DF2 force constants of an adsorbate by finite differences in our DFT code, 4 runs (120 atoms): 1,344 to 1,553 s each on 16 vCPUs (AMD EPYC)."]}